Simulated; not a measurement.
{"formula": "BaMn2O(PO4)2", "space_group": "C2", "property": "surface energy and band edges", "of": {"face": "(1 0 -1)", "termination": "O, with O at 0.10 Å and O at 0.68 Å beneath it as cut"}, "method": {"name": "r²SCAN+U (U = 1.7 eV on Mn) on a slab", "program": "dft", "known_error": "Magnets with a gap are untested, and on ten faces of other crystals ionisation energies were on average 0.8 eV too low in r²SCAN and 0.4 eV off in HSE06, and up to 1.7 and 1.1 too low. No slab in those tests had a U."}, "notes": ["The slab was started in the crystal's magnetic order, and no other was tried at the face.", "The band edges are the crystal's own, and leave out the face's states in the gap.", "The moments are sizes, for each element's outermost atoms, however deep those lie. Each is within a sphere whose radius is about 0.4 of its atom's shortest bond, so a change in that bond at the face changes the value by that alone.", "The cut breaks 6.9 Mn–O (1.98 to 1.99 Å) and 3.4 Ba–O (2.74 Å) bonds per nm², for the two new faces together.", "The slab is bare and stoichiometric. A learned potential (PET-OMat) chose its cut and starting positions, from which r²SCAN+U relaxed it, with its middle held. A reconstruction may have been missed.", "The remaining notes are on the crystal's structure and ground state.", "In our tests on oxides, the gap in r²SCAN with a U missed measured ones by 0.5 eV on average, and was about as often too wide as too narrow.", "r²SCAN+U can choose the wrong magnetic order, or give one to a crystal that really has none."], "caution": "Some of these results are doubtful; see the notes after them.", "structure": {"cell": {"a": 8.942, "b": 4.941, "c": 8.478, "beta": 94.84}, "sites": [["Ba", "2a", 0, 0, 0], ["Mn", "4c", 0.1456, 0.4986, 0.6187], ["P", "4c", 0.1659, 0.4821, 0.2549], ["O", "2b", 0, 0.6779, 0.5], ["O", "4c", 0.0061, 0.4435, 0.7853], ["O", "4c", 0.2126, 0.3465, 0.4185], ["O", "4c", 0.2009, 0.787, 0.2568], ["O", "4c", 0.2527, 0.8309, 0.8671]], "relaxed_in": "r²SCAN+U (U = 1.7 eV on Mn)", "starting_structure": "a calculated one from the Materials Project", "slab": {"atoms": 84, "thickness_A": 19.2, "surface_cell": {"a": 4.94, "b": 11.79, "gamma": 90.0}}}, "values": {"surface_energy_J_per_m2": 0.47, "ionisation_energy_eV": 7.4, "electron_affinity_eV": 5.63, "gap_at_face_eV": 1.0, "filled_surface_states_above_valence_top_eV": 0.54, "empty_surface_states_below_conduction_bottom_eV": 0.23, "tensile_surface_stress_averaged_over_directions_N_per_m": 0.8, "outer_atoms_move_out_from_slab_middle_A": {"O": -0.41}, "moment_within_spheres_of_topmost_atoms_μB": {"Mn": 3.33}, "their_moment_within_spheres_in_the_crystal_μB": {"Mn": 3.26}}, "ground_state": {"method": "r²SCAN+U", "program": "dft", "energy_above_hull_meV_per_atom": 30, "magnetic_order": "ferromagnetic", "kind_of_order_is_decided_in_this_method": false}, "notes_on_the_results": {"notes": ["A calculation of the band edges in HSE06 failed.", "In the slab's middle, the orbitals that have a U started from the crystal's own filling. Near its faces they went on from a thinner slab's, which had started from that too. The free atoms were slightly shaken. Some or all of the outer Mn ions ended in another filling than the crystal's. The outer ions' other fillings weren't searched, and one may lie lower.", "The remaining notes are on the crystal's structure and ground state.", "The magnetic order is undecided, since the lowest states are too close to rank with confidence."]}, "run_times": {"this_property": ["The learned potential PET-OMat, first guess at the structure, which DFT may not use (14 atoms): 12 s on 4 vCPUs (AMD EPYC).", "The learned potential PET-OMat, screening and relaxations of candidate slabs, 4 runs (at most 96 atoms): from 98 s (1 face) to 8.7 min (14 faces) on 16 vCPUs, summing to 18 min.", "r²SCAN+U relaxation in a fixed cell, 7 runs (spin-polarised): from 23 s (14 atoms, 80 k-points, 6 steps) to 3.8 min (84 atoms, 4 k-points, cell with vacuum, 8 steps) on 16 vCPUs (AMD EPYC), summing to 12 min.", "r²SCAN+U single point, 4 runs (14 atoms, spin-polarised): from 35 s (80 k-points) to 46 s (72 k-points) on 4 vCPUs (AMD EPYC), summing to 2.7 min.", "r²SCAN+U single point, 16 runs (spin-polarised): from 25 s (14 atoms, 162 k-points) to 23 min (84 atoms, 55 k-points, cell with vacuum) on 16 vCPUs (AMD EPYC), summing to 64 min.", "r²SCAN+U single point with band energies (84 atoms, 18 k-points, bands at 22 k-points, spin-polarised, cell with vacuum): 5.1 min on 16 vCPUs (AMD EPYC).", "r²SCAN+U single point with band energies (14 atoms, 50 k-points, bands at 1 k-point, spin-polarised): 18 s on 4 vCPUs (AMD EPYC).", "HSE06 single point with band energies (14 atoms, 50 k-points, bands at 4 k-points, spin-polarised): 40 s on 16 vCPUs (AMD EPYC).", "HSE06 single point, unfinished (56 atoms, 8 k-points, spin-polarised, cell with vacuum): 13 h on 16 vCPUs (AMD EPYC).", "Together these used 227 vCPU-hours.", "These runs were for 6 cuts of its faces together."]}}